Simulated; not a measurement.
{"formula": "Nb3Rh4Cu", "space_group": "Pmma", "property": "optical response and colour of a metal", "method": {"name": "r²SCAN", "program": "dft", "known_error": "In our tests on 21 metals, its reflectance near 633 nm missed the measured one by 4 percentage points in the median, but by 19 to 28 in copper, TiN and AuAl₂, and in an earlier test by 38 in VN."}, "notes": ["The spectrum is that of independent particles, without local fields or spin–orbit coupling. The free electrons' damping isn't calculated, but taken as 0.1 eV. The transitions between bands are smeared by 0.1 eV, and their lifetimes, which would smooth peaks and dips, are left out.", "A reflectance is a flat surface's at normal incidence, and the colour is that of its mirror reflection in daylight. They and ε are means over polarisations. The film is free-standing and has that mean ε, and the sunlight is AM1.5G. The sphere is far smaller than the wavelength, and a value for a range is a mean over photon energy.", "The lowest plasmon is taken as the first energy at which ε₁ rises through zero with an ε₂ under 2, or under 5 if that zero is sharp. The strongest peak of energy loss can lie far higher. Over 8 eV ε₁ often grazes zero, so the plasmon can be many eV wide, and another zero could have counted. Its energy hasn't been tested against measurement."], "structure": {"cell": {"a": 8.95, "b": 5.63, "c": 4.737}, "sites": [["Nb", "2a", 0, 0, 0], ["Nb", "2e", 0.25, 0, 0.3874], ["Nb", "2f", 0.25, 0.5, 0.3384], ["Rh", "4h", 0, 0.2552, 0.5], ["Rh", "4k", 0.25, 0.2586, 0.8641], ["Cu", "2b", 0, 0.5, 0]], "relaxed_in": "r²SCAN", "starting_structure": "a calculated one from the Alexandria database"}, "values": {"unscreened_plasma_energy_of_free_electrons_eV": 3.31, "least_unscreened_plasma_energy_over_polarisations_eV": 3.12, "polarisation_of_plasmon_and_onset": "none, as they are those of the mean ε", "lowest_plasmon_eV": 11.41, "interband_onset_eV": null, "reflectance_percent": {"450 nm": 58, "550 nm": 60, "633 nm": 62, "650 nm": 62}, "permittivity_at_633_nm": {"ε1": -0.33, "ε2": 33}, "interband_ε2": {"0.5 eV": 110, "0.75 eV": 91, "1 eV": 61, "1.25 eV": 46, "1.5 eV": 35, "2 eV": 33, "3 eV": 24, "5 eV": 12}, "plasmonic_quality_−ε1/ε2_at_633_nm": 0.01, "colour_CIELAB": {"L*": 82, "a*": 1, "b*": 2, "C*": 2}, "sunlight_absorbed_by_an_opaque_piece_percent": 36, "daylight_through_a_10_nm_film_percent": 14, "width_of_hyperbolic_range_eV": 0.0, "absorption_of_a_small_sphere_in_water_um2_per_um3": {"400 to 700 nm": 9.7, "700 to 1350 nm": 3.3}, "mean_interband_ε2_from_800_to_2500_nm": 67}, "ground_state": {"method": "r²SCAN", "program": "dft", "energy_above_hull_meV_per_atom": 29, "magnetic_order": "none"}, "notes_on_the_results": {"notes": ["The free electrons' plasma energy is 3.31 eV (3.4 along a, 3.1 along b and 3.4 along c). The mean ε₁ first rises through zero at 0.43 eV, but with an ε₂ of 126 that is too damped to count as a plasmon. The lowest zero that is sharp, or has little loss, is the plasmon at 11.41 eV.", "The mean ε₂ of the transitions between bands is already over 1 at 0.3 eV, the lowest energy that is looked at, so no onset is given. A clear window, in which it stays under 1 just above the plasmon, is looked for only where the plasmon lies under 5 eV.", "At 633 nm, by axis, ε is −1.8 + 35i along a, −6.2 + 30i along b and 7.0 + 35i along c. Depending on the polarisation, it reflects 63% along a, 64% along b and 60% along c, a contrast of 4 points.", "The absorption of a small sphere of it in water has no strong, clear peak between 0.5 and 5 eV, but rises to 40 μm² per μm³ by 5 eV. The sphere's plasmon needs ε₁ near −3.5 and a small ε₂.", "From 0.85 eV to 2.28 eV, ε₁ is negative for one polarisation and positive for another, and that is the widest of several such stretches. But to count as hyperbolic it has to be larger in size than ε₂ in both, and no such range is 0.05 eV wide. Within that stretch it comes nearest at 1.50 eV, where ε is −4.8 + 36i along a, −13 + 41i along b and 10 + 30i along c."]}, "run_times": {"this_property": ["r²SCAN single point with independent-particle optics (16 atoms, 252 k-points, 126-point k-mesh for the optics, 271 bands, k·p interpolation between the k-points): 2.5 min on 4 vCPUs (AMD EPYC)."]}}